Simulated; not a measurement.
{"formula": "TbInO3", "space_group": "P6_3cm", "property": "Raman spectrum", "method": {"name": "harmonic modes at Γ, from force constants, Born charges and Raman tensors by perturbation theory in r²SCAN, with Placzek's formula for a powder's areas at 532 nm and 300 K, off resonance", "program": "Our DFT code, with our own scripts for the modes, their symmetries and their areas", "known_error": "In our tests on 40 insulators, half of 110 measured Raman lines were met within 1.4%, and nine in ten within 7%; the line of largest area was the one that is measured strongest in 8 of 10 crystals (whose spectra we took from memory), and no efficiency was set against a measured one."}, "notes": ["Strongest means of largest area. Widths aren't calculated, and a narrow line may stand taller.", "Only a few kinds of bond are examined in naming a mode's motion, so it may also stretch others.", "Polar modes are given at their transverse frequencies, with only the Raman area that is scattered within about 15 cm⁻¹ of those. Their longitudinal and oblique waves scatter at other frequencies, and are left out of the lines, the total and the shares.", "Our tests of these vibrations against measurement had no crystal with a partly filled 4f shell in the core.", "Stability away from Γ wasn't calculated.", "The remaining notes are on the crystal's structure and ground state.", "Tb is calculated as trivalent, with its 4f electrons held in the core, so their moment and levels are left out. Its PAW file is pslibrary's, regenerated with an added f projector that was set by agreement with VASP.", "Tb's filled 4f level can really lie above the anions' bands, and narrow the gap greatly.", "The gap in r²SCAN is usually too narrow, unless a real 4f level lies inside it."], "caution": "Some of these results are doubtful; see the notes after them.", "structure": {"cell": {"a": 6.312, "c": 12.279}, "sites": [["Tb", "2a", 0, 0, 0], ["Tb", "4b", "1/3", "2/3", 0.0374], ["In", "6c", 0.3335, 0, 0.2712], ["O", "2a", 0, 0, 0.3027], ["O", "4b", "1/3", "2/3", 0.2429], ["O", "6c", 0.3053, 0, 0.1004], ["O", "6c", 0.3626, 0, 0.4402]], "relaxed_in": "r²SCAN", "starting_structure": "a measured one from the Crystallography Open Database"}, "values": {"lines_allowed_by_symmetry": 38, "strongest_line_cm-1": 607, "strongest_line_percent_of_area": 42, "strongest_line_efficiency_1e-9_per_cm_per_sr": 170, "total_efficiency_1e-9_per_cm_per_sr": 420, "lines": [{"frequency_cm-1": 64, "symmetry": "E2", "area_percent_of_strongest": 2, "kinetic_energy_and_motion": "Tb 80%"}, {"frequency_cm-1": 81, "symmetry": "E2", "area_percent_of_strongest": 15, "kinetic_energy_and_motion": "In 82%"}, {"frequency_cm-1": 98, "symmetry": "E1", "area_percent_of_strongest": "<1", "kinetic_energy_and_motion": "In 55%, Tb 40%"}, {"frequency_cm-1": 121, "symmetry": "A1", "area_percent_of_strongest": 4, "kinetic_energy_and_motion": "Tb 98%"}, {"frequency_cm-1": 135, "symmetry": "E2", "area_percent_of_strongest": "<1", "kinetic_energy_and_motion": "Tb 50%, In 46%"}, {"frequency_cm-1": 139, "symmetry": "E1", "area_percent_of_strongest": "<1", "kinetic_energy_and_motion": "Tb 54%, In 41%"}, {"frequency_cm-1": 142, "symmetry": "E1", "area_percent_of_strongest": "<1", "kinetic_energy_and_motion": "In 74%, Tb 18%"}, {"frequency_cm-1": 143, "symmetry": "E2", "area_percent_of_strongest": "<1", "kinetic_energy_and_motion": "In 69%, Tb 23%"}, {"frequency_cm-1": 166, "symmetry": "E1", "area_percent_of_strongest": "<1", "kinetic_energy_and_motion": "Tb 81%, In 17%"}, {"frequency_cm-1": 168, "symmetry": "E2", "area_percent_of_strongest": "<1", "kinetic_energy_and_motion": "Tb 82%, In 16%"}, {"frequency_cm-1": 197, "symmetry": "E2", "area_percent_of_strongest": "<1", "kinetic_energy_and_motion": "In 49%, Tb 44%"}, {"frequency_cm-1": 198, "symmetry": "A1", "area_percent_of_strongest": 3, "kinetic_energy_and_motion": "In 41%, Tb 35%, O 24%"}, {"frequency_cm-1": 199, "symmetry": "E1", "area_percent_of_strongest": "<1", "kinetic_energy_and_motion": "Tb 47%, In 47%"}, {"frequency_cm-1": 207, "symmetry": "A1", "area_percent_of_strongest": 2, "kinetic_energy_and_motion": "In 77%, O 17%"}, {"frequency_cm-1": 244, "symmetry": "A1", "area_percent_of_strongest": 17, "kinetic_energy_and_motion": "O 83%"}, {"frequency_cm-1": 278, "symmetry": "E2", "area_percent_of_strongest": "<1", "kinetic_energy_and_motion": "O 91%"}, {"frequency_cm-1": 278, "symmetry": "E1", "area_percent_of_strongest": 7, "kinetic_energy_and_motion": "O 87%"}, {"frequency_cm-1": 323, "symmetry": "E1", "area_percent_of_strongest": 12, "kinetic_energy_and_motion": "O 95%"}, {"frequency_cm-1": 329, "symmetry": "A1", "area_percent_of_strongest": 1, "kinetic_energy_and_motion": "O 69%, In 29%"}, {"frequency_cm-1": 329, "symmetry": "E2", "area_percent_of_strongest": "<1", "kinetic_energy_and_motion": "O 96%"}, {"frequency_cm-1": 362, "symmetry": "E2", "area_percent_of_strongest": 3, "kinetic_energy_and_motion": "O 96%"}, {"frequency_cm-1": 366, "symmetry": "E1", "area_percent_of_strongest": 16, "kinetic_energy_and_motion": "O 99%"}, {"frequency_cm-1": 381, "symmetry": "E2", "area_percent_of_strongest": 11, "kinetic_energy_and_motion": "O 97%"}, {"frequency_cm-1": 381, "symmetry": "A1", "area_percent_of_strongest": 4, "kinetic_energy_and_motion": "O 98%"}, {"frequency_cm-1": 383, "symmetry": "E1", "area_percent_of_strongest": 26, "kinetic_energy_and_motion": "O 98%"}, {"frequency_cm-1": 415, "symmetry": "E2", "area_percent_of_strongest": "<1", "kinetic_energy_and_motion": "O 99%; stretches In–O"}, {"frequency_cm-1": 419, "symmetry": "E1", "area_percent_of_strongest": 9, "kinetic_energy_and_motion": "O 99%; stretches In–O"}, {"frequency_cm-1": 446, "symmetry": "A1", "area_percent_of_strongest": "<1", "kinetic_energy_and_motion": "O 97%"}, {"frequency_cm-1": 476, "symmetry": "E1", "area_percent_of_strongest": "<1", "kinetic_energy_and_motion": "O 92%; stretches In–O"}, {"frequency_cm-1": 480, "symmetry": "E2", "area_percent_of_strongest": "<1", "kinetic_energy_and_motion": "O 93%; stretches In–O"}, {"frequency_cm-1": 511, "symmetry": "E2", "area_percent_of_strongest": "<1", "kinetic_energy_and_motion": "O 96%; stretches In–O"}, {"frequency_cm-1": 512, "symmetry": "E1", "area_percent_of_strongest": "<1", "kinetic_energy_and_motion": "O 96%; stretches In–O"}, {"frequency_cm-1": 549, "symmetry": "A1", "area_percent_of_strongest": "<1", "kinetic_energy_and_motion": "O 96%; stretches In–O"}, {"frequency_cm-1": 550, "symmetry": "E1", "area_percent_of_strongest": "<1", "kinetic_energy_and_motion": "O 93%; stretches In–O"}, {"frequency_cm-1": 551, "symmetry": "E2", "area_percent_of_strongest": "<1", "kinetic_energy_and_motion": "O 93%; stretches In–O"}, {"frequency_cm-1": 593, "symmetry": "E2", "area_percent_of_strongest": "<1", "kinetic_energy_and_motion": "O 100%; stretches In–O"}, {"frequency_cm-1": 594, "symmetry": "E1", "area_percent_of_strongest": "<1", "kinetic_energy_and_motion": "O 100%; stretches In–O"}, {"frequency_cm-1": 607, "symmetry": "A1", "area_percent_of_strongest": 100, "kinetic_energy_and_motion": "O 100%; stretches In–O"}], "optical_modes_by_where_symmetry_allows_them": {"Raman": "15E2", "Raman and infrared": "9A1 + 14E1", "neither Raman nor infrared": "5A2 + 5B1 + 10B2"}, "mean_electronic_permittivity": 4.1}, "measured": ["The measured highest Raman-active phonon that isn't an LO mode is 610 cm⁻¹, at 20 K, by polarised Raman spectroscopy, on a single crystal (Ye et al., arXiv:2105.12656, 2021).", "A measured frequency includes anharmonicity, which a harmonic one leaves out, and a mode that the measurement doesn't see can lie higher."], "ground_state": {"method": "r²SCAN", "program": "our DFT code", "energy_above_hull_meV_per_atom": 0, "magnetic_order_without_4f_moments": "none"}, "notes_on_the_results": {"notes": ["In the vibration at 607 cm⁻¹, with the largest move of an atom taken as 0.1 Å, the first-order changes of length include 0.00 to +0.10 Å for In–O (2.08 to 2.14 Å long, and changing most at 2.08) and −0.05 to −0.01 Å for Tb–O (2.29 to 2.52 Å long, and changing most at 2.29).", "For the three strongest lines, the sites with at least 15% of the kinetic energy are: O4 (55%) and O3 (44%) in the A1 line at 607 cm⁻¹; O3 (70%) and O4 (24%) in the E1 line at 383 cm⁻¹; O4 (37%), O1 (23%) and O3 (18%) in the A1 line at 244 cm⁻¹. An element's sites are numbered in the structure's order.", "With a least direct gap of only 2.77 eV in r²SCAN, the Raman strengths are rough, and in our test a gap of 1.2 eV gave ZnO the wrong strongest line. They grow fast as a gap narrows, so any error in the gap shows in them, and a laser of 2.33 eV that is near the real gap, or above it, gives other strengths, by resonance.", "The remaining notes are on the crystal's structure and ground state.", "Learned potentials relaxed some other structures of this formula and put them higher, and DFT didn't calculate them, so one may still be lower."]}, "run_times": {"this_property": ["Our DFT code, r²SCAN DFPT Γ-point phonons, permittivity and Born charges with their ground state (30 atoms, 75 k-points, 144-point k-mesh for the field's response in a reduced basis): 37 min on 16 vCPUs (AMD EPYC).", "Our DFT code, r²SCAN DFPT Raman tensors and χ⁽²⁾ with their ground state (30 atoms, 32 k-points, 144-point k-mesh for the field's response in a reduced basis): 56 min on 16 vCPUs (Intel Xeon).", "Together these used 25 vCPU-hours."]}}